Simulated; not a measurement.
{"formula": "ScFeSi", "space_group": "Pnma", "property": "magnetic moments under pressure", "method": {"name": "r²SCAN, from cells of slightly less and more volume with the shape and atoms relaxed, at 0 K", "program": "dft", "known_error": "In our tests of r²SCAN on three strongly magnetic metals, the net moment's fall with pressure was within 12% of the measured one in two of them, but three times too small in YFe₂, and in 29 crystals whose d ln m/d ln V was 1 or more, another meta-GGA found no magnetic order in half, and typically differed by a factor of two in the rest."}, "notes": ["The remaining notes are on the crystal's structure and ground state.", "r²SCAN can give a metal moments that are too large, or that the real one lacks, and can choose the wrong order."], "caution": "The crystal's structure or ground state is in some doubt; see the notes after the results.", "structure": {"cell": {"a": 6.605, "b": 3.663, "c": 7.626}, "sites": [["Sc", "4c", -0.0315, 0.25, 0.177], ["Fe", "4c", 0.3676, 0.25, 0.9407], ["Si", "4c", 0.2305, 0.25, 0.6248]], "relaxed_in": "r²SCAN", "starting_structure": "a calculated one from the Materials Project"}, "values": {"log_moment_slope_with_log_volume": 1.28, "hydrostatic_bulk_modulus_GPa": 111}, "ground_state": {"method": "r²SCAN", "program": "dft", "energy_above_hull_meV_per_atom": 0, "magnetic_order": "antiferromagnetic"}, "notes_on_the_results": {"notes": ["With 2% less and more volume (steps of 0.02 in ln V), and the shape and atoms relaxed, in the same magnetic order, the pressure changes by +2.30 and −2.12 GPa, which is a bulk modulus of 111 GPa. Each 1% of volume changes a by 0.26%, b by 0.45% and c by 0.30%.", "The integral of the spin density's size, which is 0.99 μB per atom, changes by −2.62% when squeezed and by +2.48% when stretched, so d ln m/d ln V is 1.28.", "The remaining notes are on the crystal's structure and ground state.", "The crystal's relaxation moved far from the starting structure.", "In its magnetic order, a distortion shifts atoms by up to 0.02 Å, which is averaged out in the structure that is given."]}, "run_times": {"this_property": ["r²SCAN relaxation in a fixed cell, 9 runs (24 atoms, 240 k-points, spin-polarised): from 44 s (2 steps) to 1.7 min (4 steps) on 16 vCPUs (AMD EPYC), summing to 10 min."]}}